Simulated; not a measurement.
{"title": "Infrared bands before and after a step. NH₃(g) → NH₂* + H*, at the two atoms of one dimer (bare Ge and bare Ge) on otherwise H-covered Si(001)-2×1", "sort": "dissociative adsorption", "process": "epitaxy on Si from the vapour, or its doping, pretreatment or contamination", "equation": "NH₃(g) → NH₂* + H*", "surface": "H-covered Si(001)-2×1: rows of dimers, eight to a cell. Each dangling bond bears H, except at the reacting site. The site is the two atoms of one dimer (Ge and Ge), which are bare. What it costs to uncover a site isn't counted. In the equation, * marks a group on the surface.", "molecules": ["ammonia"], "series": [{"series": "dissociative adsorption, as the reaction changes (crystal: Si; face: (001)-2×1; cover of the other sites: H; at the two atoms of one dimer (bare Ge and bare Ge))", "what_changes": "the reaction", "here": "NH₃(g) → NH₂* + H*"}, {"series": "dissociative adsorption, as the site's atoms change (reaction: NH₃(g) → NH₂* + H*; crystal: Si; face: (001)-2×1; cover of the other sites: H; site: the two atoms of one dimer)", "what_changes": "the site's atoms", "here": "at the two atoms of one dimer (bare Ge and bare Ge)"}, {"series": "dissociative adsorption, as the cover of the other sites changes (reaction: NH₃(g) → NH₂* + H*; crystal: Si; face: (001)-2×1; at the two atoms of one dimer (bare Ge and bare Ge))", "what_changes": "the cover of the other sites", "here": "H"}], "method": {"structures": "The slab has 7 atomic layers, and was built at the bulk's r²SCAN+rVV10 lattice constants. Its lowest two layers are held, as is the underside's ending of H. The top's reconstruction and cover were chosen, and weren't tested against others. A learned potential (or in a few steps a rule) proposed the step's product, and r²SCAN+rVV10 in our DFT code relaxed it and the surface before the step. Lower forms may exist. The group at N159 after the step was first turned by half a turn about its bond to Ge11, from the top of its torsion. The periodic cell is 15.37 by 15.37 Å at 90°, with about 10 Å of vacuum along z. For this record each method relaxed all but the 64 held atoms again, in that same cell, by our quasi-Newton optimiser on VASP's forces, to 0.015 eV/Å unless a doubt says otherwise.", "dft": "Plane-wave PAW DFT in VASP 6.6.1, with a cutoff of 520 eV, the single k-point (0.25, 0.25), Gaussian smearing of 0.02 eV, a dipole correction, and no spin unless a note says so. A value is r²SCAN+rVV10's unless it names another method.", "vibrations": "Each method's force constants are from central differences of its forces, at ±0.03 Å, or ±0.015 Å for an H on C, N, O, F or another H. Only the atoms whose positions are listed move: the added and the reacting groups, some other groups whose bond to H the step stretches, shortens or turns, and some of the atoms that hold them. The others are held in place, and atoms that a translation of the slab relates share their constants.", "bands": "A band gathers nearby modes with one assignment, and gives their summed intensity and their mean wavenumber, weighted by the intensities of r²SCAN+rVV10's modes. Another method's modes, and those with every moving H replaced by D, are matched by overlap, and left out where that is poor. Modes under 300 cm⁻¹ aren't given, nor the slab's own, nor most that are dark because like groups move out of phase. A band's coupling is the kinetic energy that the held neighbours would have as free masses, as a share of its own. It's stated from 4%, where the band is less sure, and the band is left out from 8%, or from 30% for a ligand's own motion. Some that are given still lie among the slab's own phonons, and would mix with them.", "assignments": "Our code makes the assignments, by each bond's share of the potential energy and the bends' kinetic energies. Shares are rough for bends, and for bonds in a ring or a bridge, so a name with a share under half is unsure too. “On” lists a group's bonded neighbours, and a dash says nothing of a bond's order. Symmetric and antisymmetric compare a bridge's bonds to like atoms, and otherwise the like bonds of the atom that is named first. A force constant is the Cartesian one between the bond's two atoms, along the bond, and not a valence one.", "intensities": "An intensity is the usual double-harmonic one, per mole of cells, for only the named directions of the field. The normal one is from the slope of the whole cell's dipole, so it includes the slab's screening, and is that for a field in the vacuum. That slope is found from the forces in fields of ±0.1 V/Å. The in-plane one sums both directions, from PBEsol's Born charges by perturbation theory, with no dipole correction. These are rough on so few k-points, and what their sum misses zero by is taken off the slab's own heavy atoms.", "anharmonicity": "“With anharmonicity” is an estimate for stretches of H, which takes each bond as a Morse oscillator whose exponent is from DFT's forces at ±0.06 Å, with one exponent for all of a carbon's H. It's rough for hydrogen-bonded groups."}, "known_errors": ["Against 31 measured bands of groups on semiconductors, r²SCAN+rVV10's wavenumbers (with anharmonicity for stretches of H, and otherwise harmonic) are a median 0.6% off, or 12 cm⁻¹, with 12 too high. 30 are within 6%, and the worst is 7% off. Of 23 differences of 20 cm⁻¹ or more between like bands, 23 have the right sign, and their median error is 30%. That passed our marks, which were a median of 2.5%, nine in ten within 6%, four signs in five, and differences to 50%.", "Intensities weren't checked on surfaces. In 21 measured bands of 8 small gases, r²SCAN+rVV10's are a median 18% off, and lie between 0.7 and 1.6 times the measured ones, which are themselves unsure by 10 to 20%.", "On 10 structures, letting one more shell of atoms move moved the bands above 1200 cm⁻¹ by a median of under 0.1% (at most 0.9%), and moved or split the lower ones by a median 0.7% (at most 7.4%). The former's intensities of over 10 km/mol changed by a median of under 1% (at most 87%).", "On 10 structures, a cutoff of 800 eV with finer grids (or on a metal a finer k-mesh and semicore shells) moved the bands above 1200 cm⁻¹ by a median 0.4% (at most 0.9%), and moved or split the lower ones by a median 0.2% (at most 2.1%). The former's intensities of over 10 km/mol changed by a median 3% (at most 25%).", "Wavenumbers are unscaled, and are for this one structure at rest, with its periodic images moving in phase. Overtones, Fermi resonances, line widths, temperature, other conformers and sites, and coupling to groups that are held are all left out."], "after_the_step": {"moving_atoms": "Ge₂NH₃", "modes_given": "9 of 18", "bands": [{"assignment": "antisymmetric N–H stretch of NH₂ on Ge", "at": "N159", "modes": 1, "harmonic_per_cm": {"r²SCAN+rVV10": 3556, "rev-vdW-DF2": 3447, "PBEsol": 3480}, "with_anharmonicity_per_cm": 3397, "harmonic_with_D_per_cm": 2620, "normal_intensity_km_per_mol": {"r²SCAN+rVV10": 0.0, "rev-vdW-DF2": 0.0, "PBEsol": 0.0}, "in_plane_intensity_km_per_mol": {"PBEsol": 38}, "bond_Å": {"r²SCAN+rVV10": 1.015, "rev-vdW-DF2": 1.025, "PBEsol": 1.025}, "force_constant_eV_per_Å2": 41.1}, {"assignment": "symmetric N–H stretch of NH₂ on Ge", "at": "N159", "modes": 1, "harmonic_per_cm": {"r²SCAN+rVV10": 3460, "rev-vdW-DF2": 3353, "PBEsol": 3381}, "with_anharmonicity_per_cm": 3301, "harmonic_with_D_per_cm": 2500, "normal_intensity_km_per_mol": {"r²SCAN+rVV10": 2.4, "rev-vdW-DF2": 2.0, "PBEsol": 3.4}, "in_plane_intensity_km_per_mol": {"PBEsol": 14}, "bond_Å": {"r²SCAN+rVV10": 1.015, "rev-vdW-DF2": 1.025, "PBEsol": 1.025}, "force_constant_eV_per_Å2": 41.1}, {"assignment": "Ge–H stretch of GeH on Ge and two Si", "at": "Ge12", "modes": 1, "harmonic_per_cm": {"r²SCAN+rVV10": 2059, "rev-vdW-DF2": 1969, "PBEsol": 1999}, "with_anharmonicity_per_cm": 1979, "harmonic_with_D_per_cm": 1466, "normal_intensity_km_per_mol": {"r²SCAN+rVV10": 29, "rev-vdW-DF2": 27, "PBEsol": 23}, "in_plane_intensity_km_per_mol": {"PBEsol": 54}, "bond_Å": {"r²SCAN+rVV10": 1.541, "rev-vdW-DF2": 1.555, "PBEsol": 1.548}, "force_constant_eV_per_Å2": 15.0}, {"assignment": "scissor of NH₂ on Ge", "at": "N159", "modes": 1, "harmonic_per_cm": {"r²SCAN+rVV10": 1555, "rev-vdW-DF2": 1511, "PBEsol": 1490}, "harmonic_with_D_per_cm": 1147, "in_plane_intensity_km_per_mol": {"PBEsol": 0.0}}, {"assignment": "rock of NH₂ on Ge", "at": "N159", "modes": 1, "harmonic_per_cm": {"r²SCAN+rVV10": 887, "rev-vdW-DF2": 862, "PBEsol": 857}, "harmonic_with_D_per_cm": 656, "normal_intensity_km_per_mol": {"r²SCAN+rVV10": 0.0, "rev-vdW-DF2": 0.0, "PBEsol": 0.0}}, {"assignment": "wag of NH₂ on Ge", "at": "N159", "share_percent": 45, "mixed_with": "Ge–N stretch of NH₂ on Ge (44%)", "modes": 1, "harmonic_per_cm": {"r²SCAN+rVV10": 681, "rev-vdW-DF2": 664, "PBEsol": 666}, "normal_intensity_km_per_mol": {"r²SCAN+rVV10": 1.0, "rev-vdW-DF2": 0.5, "PBEsol": 0.9}}, {"assignment": "Ge–N stretch of NH₂ on Ge", "at": "N159", "share_percent": 52, "mixed_with": "wag of NH₂ on Ge (39%)", "modes": 1, "harmonic_per_cm": {"r²SCAN+rVV10": 574, "rev-vdW-DF2": 552, "PBEsol": 554}, "bond_Å": {"r²SCAN+rVV10": 1.861, "rev-vdW-DF2": 1.875, "PBEsol": 1.859}, "force_constant_eV_per_Å2": 16.1}, {"assignment": "bend of GeH on Ge and two Si", "at": "Ge12", "modes": 2, "harmonic_per_cm": {"r²SCAN+rVV10": 554, "rev-vdW-DF2": 526, "PBEsol": 529}, "range_per_cm": [538, 567], "harmonic_with_D_per_cm": 396, "normal_intensity_km_per_mol": {"r²SCAN+rVV10": 1.7, "rev-vdW-DF2": 1.4, "PBEsol": 1.1}}], "agreement": "rev-vdW-DF2's wavenumbers lie a mean 3.4% below r²SCAN+rVV10's, and it agrees on the order of 4 of 4 pairs of bands 20 to 200 cm⁻¹ apart. PBEsol's wavenumbers lie a mean 3.1% below r²SCAN+rVV10's, and it agrees on the order of 4 of 4 pairs of bands 20 to 200 cm⁻¹ apart.", "positions_Å": "Ge11 8.33 7.69 13.77; Ge12 10.85 7.69 13.78; N159 7.42 7.68 15.39; H160 11.42 7.69 15.22; H161 7.63 8.50 15.96; H162 7.63 6.86 15.95"}, "difference_spectrum": {"about": "r²SCAN+rVV10's harmonic spectrum of the moving groups alone, after the step less before, for a field along the normal, with Gaussian lines 20 cm⁻¹ wide at half height. These are its largest peaks above 950 cm⁻¹ that come from the bands given, each as the km/mol of one line of the same height. A band that only shifts makes a loss beside a gain, though one of the two can be too low or too weak to be listed. Gases aren't included. Nor are any groups that were held, whose intensities can change by as much or more, as an adsorbate screens or turns them.", "peaks": [{"per_cm": 3460, "gain": 2.4, "mostly": "symmetric N–H stretch of NH₂ on Ge"}, {"per_cm": 2059, "gain": 29, "mostly": "Ge–H stretch of GeH on Ge and two Si"}, {"per_cm": 1555, "mostly": "scissor of NH₂ on Ge"}]}, "notes": ["No bands were calculated before the step, where the reacting site has only bare atoms."], "run_times": ["r²SCAN+rVV10 relaxation in VASP, after a rough warm-up in PBEsol (162 atoms): 1,392 s on 32 vCPUs (AMD EPYC).", "r²SCAN+rVV10 force constants and dipole derivatives by finite differences in VASP, after a rough warm-up in PBEsol, 2 runs (162 atoms): 4,888 to 6,791 s each on 32 vCPUs (AMD EPYC, Intel Xeon).", "r²SCAN+rVV10 forces in two fields along the normal in VASP, after a rough warm-up in PBEsol (162 atoms): 571 s on 32 vCPUs (AMD EPYC).", "rev-vdW-DF2 relaxation in VASP, after a rough warm-up in PBEsol (162 atoms): 1,038 s on 16 vCPUs (AMD EPYC).", "rev-vdW-DF2 force constants and dipole derivatives by finite differences in VASP, after a rough warm-up in PBEsol (162 atoms): 6,119 s on 16 vCPUs (AMD EPYC).", "rev-vdW-DF2 forces in two fields along the normal in VASP, after a rough warm-up in PBEsol (162 atoms): 556 s on 16 vCPUs (AMD EPYC).", "PBEsol relaxation in VASP, after a rough warm-up in PBEsol (162 atoms): 599 s on 16 vCPUs (AMD EPYC).", "PBEsol force constants and dipole derivatives by finite differences in VASP, after a rough warm-up in PBEsol (162 atoms): 3,228 s on 16 vCPUs (AMD EPYC).", "PBEsol Born charges by perturbation theory in VASP, after a rough warm-up in PBEsol (162 atoms): 1,861 s on 16 vCPUs (AMD EPYC).", "PBEsol forces in two fields along the normal in VASP, after a rough warm-up in PBEsol (162 atoms): 421 s on 16 vCPUs (AMD EPYC)."]}